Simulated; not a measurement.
{"film": "amorphous In–Zn oxide (In:Zn = 1:1)", "defect": "one added H", "method": "Plane-wave PAW DFT in VASP 6.6.1, with the potentials In_d, Ga_d_GW, Zn, O and H, at 450 eV, in a periodic amorphous cell of about 72 metal atoms, made self-consistent at the one k-point (¼, ¼, ¼). Each run begins with a rough one in PBEsol, which in a charged cell gives a BRMIX warning, as it starts from neutral atoms. Every run is a single point at a structure that r²SCAN relaxed in our DFT code, in a cell that a learned potential had quenched. A defect's structure is a minimum from a search about one site. It needn't be the lowest there, nor its charge the stable one. The cell has one defect for about 100 O, and a uniform background cancels any charge. Its O are matched to the perfect film's by the least movement, which also names any vacant site, and a distance from the defect is from the nearest of that site and its H. The O K edge is the absorption of X-rays by one O's 1s electron, in the dipole approximation, as the mean of three polarisations. The cell is made self-consistent, without spin, with a whole 1s electron or half of one taken from that O and from the cell, in the meta-GGA r²SCAN or LAK. With that density held, the empty levels are found at four special k-points. A line's energy is its level, plus the cost in total energy of the whole hole in the same functional, plus one constant for each method, which puts crystalline ZnO's highest peak at 537.6 eV, the median of seven published spectra, which span 1.1 eV. Lines are Gaussians, 1 eV wide at half height, and there are no vibrations or excitations of a second electron. Everything is for 528 to 548 eV. The edge is where the cross-section first reaches 0.25 Mb, the mean energy is weighted by it, and a peak is a maximum that stands out by 3% of the highest. An initial-state shift is the depth of r²SCAN's 1s level with no hole, less the mean in the perfect cell. For that, the levels of the half of the atoms that lie furthest from the defect are aligned with the perfect cell's. The O is the hydroxyl's, or at a vacancy the one within 4 Å whose level the vacancy changes most, up or down. It's compared with the O at the same site of the perfect film. A film's spectrum would be the mean over all its O. The initial-state shifts aren't corrected for the charged defect's periodic images or background. In, Ga and Zn count as bonded to O within 2.65, 2.35 and 2.5 Å, and to H within 2.45, 2.2 and 2.25, and H to O within 1.3.", "film's_making": "The film is modelled by 7 cubic, periodic and stoichiometric cells of 162 atoms, with no surface and no hydrogen of their own. A learned potential cooled each from a melt, at 10 K/ps from 1,900 to 700 K, at no pressure. 5 more of this film's cells were dropped for beginning to crystallise. r²SCAN relaxed the cells to zero pressure, though a cube keeps a shear stress of about 1 GPa, and aged them: it put a vacancy (neutral, and +2) or a proton at each O, or a hydride beside each metal atom, relaxed, undid that and relaxed again, and kept any form that was over 0.04 eV lower with no O–O or metal–metal bond. A wider search can still find lower ones. A sputtered or ALD film isn't made so, and its structure may differ.", "known_errors": "At three sites in r²SCAN with a whole hole, a 3×3×3 mesh in place of the four k-points changed the cross-section by 1% on average, and moved the edge and peaks by at most 0.1 eV, though a faint peak can come or go. No larger cell was tried, and no second code has repeated a spectrum.", "lab_check": "Six measured peaks of crystalline β-Ga₂O₃, In₂O₃ and Mg(OH)₂ were compared with our nearest ones. On the scale that we had fixed beforehand, from the highest peaks of ZnO and MgO, r²SCAN's with a whole hole were 1.0 eV off on average, or 30% of the peaks' spacing, which misses our bar of 15%. That matched different peaks of MgO, so after seeing the spectra we set the scale here on ZnO alone. On it the miss is 0.5 eV (15%) with a whole hole in either functional, which is no fresh test. Half a hole does as well on the oxides, but gives no separate first peak in the hydroxide. The heights weren't checked, and we found no measured spectrum of a film like these or of a defect.", "series": "O K edges: added H atoms in amorphous In–Zn oxide (In:Zn = 1:1)", "cell": {"name": "cell 3, site 153", "atoms_with_no_defect": "In36 Zn36 O90", "side_Å": 12.68, "film's_density_g/cm³": 6.32}, "charge": "+1", "hydrogen_is": "a hydroxyl", "atoms_within_4_Å_of_the_defect_or_described_below,_by_their_numbers_in_this_cell,_xyz_in_Å": "H 162: 0.00 0.00 0.00; O 151: -0.35 0.76 0.66; O 110: 0.46 -0.90 -0.92; In 2: -0.11 -0.19 2.58; In 12: 1.17 2.35 0.27; In 25: -1.35 -1.72 -1.63; In 8: 1.02 0.30 -2.59; In 35: -2.70 0.60 0.67; In 22: 2.34 -1.63 -0.01; O 111: -2.52 -1.44 0.06; O 153: 2.27 1.39 -1.19; O 150: 2.22 -0.69 1.87; O 78: -0.31 -2.30 2.21; In 32: -1.68 2.50 -1.62; O 159: -0.57 1.46 -3.07; O 84: 1.58 2.09 2.31; O 139: -2.38 -0.27 2.56; O 79: -3.14 1.11 -1.28; O 88: -2.20 2.73 0.79; O 81: 0.05 3.54 -1.06", "about_this_form": ["The film doesn't go back once this defect is undone, so its changes include a lasting rearrangement."], "O": "atom 151", "is": "a hydroxyl's O", "neighbours_(and_how_many_O_each_metal_has)": "In at 2.15 Å (6 O), In at 2.24 Å (5 O), In at 2.36 Å (6 O); H at 1.065 Å", "from_the_defect_Å": 1.06, "in_the_perfect_film": "In at 2.08 Å (5 O), In at 2.10 Å (5 O), In at 2.21 Å (6 O), In at 2.29 Å (5 O)", "moved_from_there_Å": 0.78, "initial-state_shift_in_r²SCAN_eV": 0.76, "of_which_the_change_from_the_perfect_film_eV": 0.42, "absorption_in_the_perfect_film": {"cross-section_in_Mb_at_every_0.5_eV_from_528_eV": {"r²SCAN, whole hole": "0.00 0.00 0.00 0.00 0.00 0.02 0.08 0.25 0.58 0.93 1.08 0.98 0.80 0.59 0.46 0.45 0.51 0.61 0.67 0.67 0.57 0.50 0.49 0.52 0.51 0.50 0.49 0.50 0.50 0.50 0.50 0.49 0.47 0.43 0.42 0.43 0.41 0.40 0.39 0.38 0.40", "r²SCAN, half a hole": "0.00 0.00 0.00 0.01 0.02 0.06 0.17 0.35 0.61 0.94 1.19 1.16 0.90 0.67 0.55 0.55 0.63 0.75 0.84 0.78 0.66 0.59 0.58 0.59 0.59 0.59 0.60 0.59 0.57 0.57 0.58 0.57 0.53 0.50 0.52 0.49 0.47 0.45 0.43 0.44 0.46", "LAK, whole hole": "0.00 0.00 0.00 0.00 0.01 0.03 0.09 0.28 0.60 0.92 1.03 0.93 0.78 0.58 0.45 0.44 0.50 0.59 0.64 0.63 0.54 0.46 0.46 0.48 0.49 0.48 0.47 0.48 0.50 0.51 0.49 0.47 0.46 0.42 0.41 0.42 0.41 0.40 0.39 0.37 0.39"}, "peaks_in_eV_(and_Mb)": {"r²SCAN, whole hole": "533.0 (1.08), 537.2 (0.68)", "r²SCAN, half a hole": "533.2 (1.21), 537.1 (0.84)", "LAK, whole hole": "532.9 (1.03), 537.2 (0.64), 542.5 (0.51)"}, "edge_eV": {"r²SCAN, whole hole": 531.49, "r²SCAN, half a hole": 531.26, "LAK, whole hole": 531.45}, "mean_energy_eV": {"r²SCAN, whole hole": 538.69, "r²SCAN, half a hole": 538.68, "LAK, whole hole": 538.68}}, "absorption_with_the_defect": {"cross-section_in_Mb_at_every_0.5_eV_from_528_eV": {"r²SCAN, whole hole": "0.00 0.00 0.00 0.00 0.00 0.00 0.01 0.02 0.10 0.30 0.58 0.79 0.79 0.67 0.57 0.48 0.44 0.46 0.53 0.62 0.72 0.84 0.86 0.91 1.10 1.29 1.30 0.98 0.69 0.55 0.47 0.39 0.30 0.25 0.26 0.28 0.31 0.34 0.37 0.37 0.35", "r²SCAN, half a hole": "0.00 0.00 0.00 0.00 0.00 0.01 0.02 0.07 0.17 0.34 0.56 0.77 0.87 0.80 0.63 0.54 0.49 0.48 0.52 0.63 0.79 0.83 0.79 0.79 0.77 0.82 0.99 1.24 1.33 1.21 0.98 0.66 0.45 0.37 0.36 0.36 0.39 0.42 0.44 0.44 0.42", "LAK, whole hole": "0.00 0.00 0.00 0.00 0.00 0.00 0.00 0.02 0.08 0.26 0.53 0.76 0.79 0.68 0.58 0.50 0.45 0.46 0.51 0.60 0.68 0.81 0.87 0.91 1.10 1.28 1.25 0.93 0.65 0.53 0.47 0.40 0.32 0.26 0.25 0.28 0.30 0.34 0.37 0.37 0.35"}, "peaks_in_eV_(and_Mb)": {"r²SCAN, whole hole": "533.7 (0.82), 540.7 (1.34)", "r²SCAN, half a hole": "534.0 (0.87), 538.3 (0.84), 541.9 (1.33)", "LAK, whole hole": "533.8 (0.80), 540.7 (1.30)"}, "edge_eV": {"r²SCAN, whole hole": 532.41, "r²SCAN, half a hole": 532.26, "LAK, whole hole": 532.48}, "mean_energy_eV": {"r²SCAN, whole hole": 539.41, "r²SCAN, half a hole": 539.77, "LAK, whole hole": 539.44}}, "change_from_the_perfect_film_eV": {"edge": {"r²SCAN, whole hole": 0.91, "r²SCAN, half a hole": 1.0, "LAK, whole hole": 1.03}, "mean energy": {"r²SCAN, whole hole": 0.72, "r²SCAN, half a hole": 1.1, "LAK, whole hole": 0.76}}, "run_times": ["r²SCAN ground state, with core levels and field gradients, in VASP, 2 runs (162 to 163 atoms): 646 to 647 s each on 16 vCPUs (AMD EPYC, Intel Xeon).", "r²SCAN single point with a core hole, and its absorption at that density, in VASP, 2 runs (162 to 163 atoms): 1,694 to 1,842 s each on 16 vCPUs (AMD EPYC).", "r²SCAN single point with half a core hole, and its absorption at that density, in VASP, 2 runs (162 to 163 atoms): 1,950 to 2,738 s each on 16 vCPUs (AMD EPYC, Intel Xeon).", "LAK single point with a core hole, and its absorption at that density, in VASP, 2 runs (162 to 163 atoms): 1,574 to 1,721 s each on 16 vCPUs (AMD EPYC, Intel Xeon).", "LAK ground state, with core levels and field gradients, in VASP, 2 runs (162 to 163 atoms): 721 to 737 s each on 16 vCPUs (AMD EPYC, Intel Xeon)."]}